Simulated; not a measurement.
{"formula": "YZr5O12", "space_group": "P1", "property": "relaxed structure and formation energy", "method": {"name": "r²SCAN", "program": "dft", "known_error": "On oxides and halides in our tests, it missed measured formation enthalpies by 0.07 eV per atom and volumes by 1% on average. Its competing phases and elements may have used one too. Put on one zero, their energies agreed within 0.13 meV per atom in nine of ten, but about one magnetic run in fifty ended in another state."}, "notes": ["DFT took every step of the relaxation. No distortion of lower symmetry was looked for, except any that an order of spins or orbitals brings, so the crystal may be unstable against one.", "The hull is built from a list of measured and predicted phases of these elements, in the same method. Most of those were relaxed by a learned potential and then loosely by DFT, which in a few left the potential's cell as it was.", "In our tests the cohesive energies of 22 transition metals missed by 0.4 eV per atom on average, and a compound carries its elements' errors in proportion.", "A label such as Zr1 counts that element's sites, in the structure's order.", "The formation energy is relative to hcp Y (ferromagnetic in r²SCAN, unlike the real metal; the moments lower that metal by about 40 meV per Y atom), ω-Zr (lower in r²SCAN than its usual form) and O₂ molecules.", "Where the moments lie on non-metals, the gap in r²SCAN can be far narrower than a hybrid functional's.", "r²SCAN can choose the wrong magnetic order, or give one to a crystal that really has none."], "caution": "Some of these results are doubtful; see the notes after them.", "values": {"formation_energy_eV_per_atom": -3.584, "energy_above_hull_meV_per_atom": 87, "cohesive_energy_eV_per_atom": 7.29, "band_gap_eV": 0.99, "gap_is_direct": false, "least_direct_gap_eV": 1.1, "density_g_per_cm3": 5.77, "volume_Å3_per_atom": 11.79, "magnetic_order": "ferromagnetic", "kind_of_order_is_decided_in_this_method": true, "net_moment_μB_per_formula_unit": 1.0, "dimensions_of_bonding": 3, "is_polar": true, "nearest_neighbours_Å": {"Zr–O": 2.0, "Y–O": 2.23}, "neighbours": {"Y": "8 O at 2.23 to 2.59 Å", "Zr1, Zr2, Zr3, Zr4 and Zr5": "7 O at 2.00 to 2.37 Å [more O from 2.97 Å]", "O1, O8 and O11": "2 Zr at 2.00 to 2.17 Å and 1 Y at 2.23 to 2.30 Å", "O2, O6 and O12": "4 Zr at 2.08 to 2.37 Å", "O3 and O4": "3 Zr at 2.06 to 2.32 Å and 1 Y at 2.27 to 2.31 Å", "O5": "2 Zr at 2.07 and 2.15 Å (137° apart) and 1 Y at 2.54 Å", "O7": "3 Zr (1 at 2.05, 1 at 2.13 and 1 at 2.19 Å)", "O9 and O10": "3 Zr at 2.09 to 2.28 Å and 1 Y at 2.44 to 2.59 Å"}, "shortest_distances_of_other_pairs_Å": {"Zr–Zr": 3.46, "Y–Zr": 3.48}, "lowest_mixture_of_other_formulas": [{"formula": "ZrO2", "space_group": "P2_1/c", "share_of_atoms": 0.5, "formation_energy_eV_per_atom": -3.742, "structure_is_from": "the Materials Project"}, {"formula": "Y2Zr4O11", "space_group": "Cm", "share_of_atoms": 0.472, "formation_energy_eV_per_atom": -3.811, "structure_is_from": "our own calculations"}, {"formula": "O2", "space_group": "C2/m", "share_of_atoms": 0.028, "formation_energy_eV_per_atom": -0.028, "structure_is_from": "the Materials Project"}], "energy_above_that_mixture_meV_per_atom": 87}, "structure": {"cell": {"a": 5.208, "b": 6.372, "c": 7.371, "alpha": 107.68, "beta": 90.59, "gamma": 113.01}, "sites": [["Y", "1a", 0, 0, 0], ["Zr", "1a", 0.0631, 0.0391, 0.5143], ["Zr", "1a", 0.346, 0.7063, 0.1787], ["Zr", "1a", 0.3553, 0.6761, 0.6393], ["Zr", "1a", 0.6889, 0.318, 0.839], ["Zr", "1a", 0.6961, 0.3375, 0.3588], ["O", "1a", 0.0029, 0.6427, 0.9738], ["O", "1a", 0.0753, 0.6946, 0.4027], ["O", "1a", 0.2668, 0.974, 0.7522], ["O", "1a", 0.2939, 0.0556, 0.2571], ["O", "1a", 0.3798, 0.399, 0.0015], ["O", "1a", 0.453, 0.3384, 0.6125], ["O", "1a", 0.5006, 0.5799, 0.3836], ["O", "1a", 0.532, 0.7352, 0.9198], ["O", "1a", 0.7491, 0.9858, 0.3006], ["O", "1a", 0.7742, 0.0038, 0.7105], ["O", "1a", 0.804, 0.2677, 0.0912], ["O", "1a", 0.9709, 0.3797, 0.5941]], "relaxed_in": "r²SCAN", "before_relaxation": {"source": "a calculated one from the Alexandria database", "space_group": "C2", "cell": {"a": 12.26, "b": 5.284, "c": 7.187, "beta": 108.56}, "sites": [["Y", "2a", 0, 0, 0], ["Zr", "2b", 0, 0.9603, 0.5], ["Zr", "4c", 0.1559, 0.4831, 0.8311], ["Zr", "4c", 0.1788, 0.5325, 0.3362], ["O", "4c", 0.0182, 0.7088, 0.2498], ["O", "4c", 0.0258, 0.2136, 0.7284], ["O", "4c", 0.1403, 0.2979, 0.0969], ["O", "4c", 0.1581, 0.7743, 0.6133], ["O", "4c", 0.1853, 0.2874, 0.5688], ["O", "4c", 0.1888, 0.7738, 0.0607]]}}, "notes_on_the_results": {"notes": ["The crystal's relaxation began in space group C2 with 18 atoms in the primitive cell, and didn't keep that symmetry.", "Through its 8 O, Y shares edges with 8 Zr, and corners with 4 Zr. Through its 7 O, each Zr shares edges with 1 to 2 Y and 3 to 7 Zr, and corners with 0 to 1 Y and 3 to 6 Zr.", "Started from a learned potential's guess instead, DFT relaxes the crystal into another form, which isn't clearly lower.", "Another structure of this formula, one from the Materials Project in space group C2, lies 16 meV per atom above the crystal.", "The band gap is indirect, from Γ to the zone-boundary point k = (0.5, 0, 0). Both edges of the gap belong to the minority spin. The least direct gap within one spin lies at a point near k = (0.3, 0.22, −0.39). Here k is in the reciprocal axes of the conventional cell."]}, "run_times": {"relaxation_and_ground_state": ["The learned potential PET-MAD, first guess at the structure, which DFT may not use (18 atoms): 11 s on 4 vCPUs (Intel Xeon).", "r²SCAN single point, 5 runs (18 atoms): from 15 s (48 k-points, spin-polarised) to 2.1 min (576 k-points, spin-polarised) on 4 vCPUs, summing to 3.5 min.", "r²SCAN single point, 54 runs (spin-polarised): from 9 s (18 atoms, 96 k-points, light settings) to 2.9 min (72 atoms, 48 k-points, light settings) on 16 vCPUs (AMD EPYC), summing to 29 min.", "r²SCAN single point (72 atoms, 144 k-points, spin-polarised): 4.8 min on 32 vCPUs (AMD EPYC).", "r²SCAN relaxation, 6 runs (spin-polarised): from 15 s (18 atoms, 72 k-points, 6 steps) to 3.5 min (72 atoms, 24 k-points, 8 steps) on 16 vCPUs (AMD EPYC), summing to 8.6 min.", "r²SCAN relaxation (72 atoms, 144 k-points, spin-polarised, 24 steps): 37 min on 32 vCPUs (AMD EPYC).", "r²SCAN single point, 5 runs (spin-polarised, light settings): from 21 s (36 atoms, 48 k-points) to 2.4 min (72 atoms, 30 k-points) on 16 vCPUs (AMD EPYC), summing to 5.4 min.", "r²SCAN relaxation (72 atoms, 50 k-points, spin-polarised, 19 steps): 1.9 h on 16 vCPUs (AMD EPYC).", "r²SCAN single point with band energies, 3 runs (18 atoms, 180 k-points, spin-polarised): from 28 s (bands at 15 k-points) to 77 s (bands at 324 k-points) on 16 vCPUs (AMD EPYC), summing to 2.3 min.", "Together these used 66 vCPU-hours."]}}